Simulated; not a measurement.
{"material": "amorphous Si₉₁Al₉ oxynitride with 84% N", "family": "silicate glasses and oxynitrides", "design": {"base": "Si", "second": "Al", "second_percent": 9, "third": null, "third_percent": 0, "fourth": null, "fourth_percent": 0, "nitrogen": 84}, "nominal_atomic_percent": {"Al": 3.79, "N": 48.66, "O": 9.27, "Si": 38.29}, "method": "The learned potential PET-MAD-S 1.6 cooled 6 melts of about 101 atoms (starting temperature 3900 to 4400 K) at 86 to 97 K/ps, with its pressure corrected to DFT's, to 45% of their starting temperature, and then to 300 K in a few ps. r²SCAN+rVV10 then relaxed each glass's atoms and volume at 0 K. Springs kept the hot anions from pairing. So fast a quench leaves more disorder than a real glass has, and the composition may really crystallise or unmix. VASP then calculated the cells in r²SCAN+rVV10 at one k-point, without spin. A cell counts as relaxed if no force is over 0.15 eV/Å. A learned potential proposes how the ions follow a strain or a field, and directions in which it slides are pinned. That can leave one cell's modulus a fifth too high. The moduli are Voigt's averages, an upper bound. Neighbours are counted within 1.32 times the cation's usual distance to its three nearest anions, and their means are over the cations. The mean bond length averages each kind of bond's median. The formation energy is from the elements' crystals and molecules, whose runs had their own cutoff and k-meshes, with no correction. The electrons' responses are plain r²SCAN's. The spectrum is of independent electrons on a finer mesh, with the empty bands raised by HSE06's shift. Tauc's line is fitted where α is 30,000 to 200,000 per cm, and no gap is given where it ends well below the cells' lowest transitions. The index is at 633 nm, from ε∞ in a finite field, with that spectrum's dispersion.", "check_against_measurements": {"summary": "Against measurements on dense films and bulk glasses of oxides and oxynitrides, this method's mean error, and its root-mean-square error in a change, were: density 1% low and 5% (45 cases); Young's modulus 18% low and 21% (29 cases); index 1% high and 3% (34 cases); dielectric constant κ 3% low and 37% (76 cases); Tauc gap 13% low and 23% (31 cases, and 1 with no value). Over amorphous materials of all sorts, they were 1% high and 2% for 50 bond lengths, and 1% high and 13% for 53 coordination numbers. No formation energy or thermal conductivity was compared.", "properties": {"density": {"bar": "met", "least_change_taken_as_resolved": "12%"}, "Young's modulus": {"bar": "missed, with an error in a change of 21% (23% among films), against a bar of 11% and 64% for predicting no change", "least_change_taken_as_resolved": "26%"}, "refractive index": {"bar": "missed, with an error in a change of 4.1% among films, against a bar of 3.5% and 19% for predicting no change", "least_change_taken_as_resolved": "7%"}, "dielectric constant κ": {"bar": "missed, with an error in a change of 37% (45% among films), against a bar of 15% and 90% for predicting no change", "least_change_taken_as_resolved": "45%"}, "Tauc gap": {"bar": "missed, with an error in a change of 23%, against a bar of 9% and 39% for predicting no change", "least_change_taken_as_resolved": "26%"}, "mean bond length": {"bar": "missed, with an error in a change of 2.7% among films, against a bar of 2% and 22% for predicting no change", "least_change_taken_as_resolved": "4%"}, "mean coordination number": {"bar": "missed, with an error in a change of 13% (15% among films), against a bar of 10% and 69% for predicting no change", "least_change_taken_as_resolved": "17%"}}}, "density_g_per_cm3": {"mean": 2.96, "standard_error": 0.012, "cells": 6}, "youngs_modulus_gpa": {"mean": 219.75, "standard_error": 4.423, "cells": 6}, "refractive_index": {"mean": 1.966, "standard_error": 0.005, "cells": 4}, "static_dielectric_constant": {"mean": 8.09, "standard_error": 0.174, "cells": 4}, "tauc_gap_ev": {"mean": 4.521, "standard_error": 0.059, "cells": 4}, "mean_coordination": {"mean": 4.047, "standard_error": 0.019, "cells": 6}, "mean_bond_length_angstrom": {"mean": 1.744, "standard_error": 0.001, "cells": 6}, "formation_energy_ev_per_atom": {"mean": -1.339, "standard_error": 0.01, "cells": 6}, "reuss_lower_bound_on_youngs_modulus_gpa": 212.863, "neighbours": {"Al": {"N": {"number": 3.783, "median_distance_angstrom": 1.908}, "O": {"number": 0.609, "median_distance_angstrom": 1.886}}, "N": {"Al": {"number": 0.295, "median_distance_angstrom": 1.908}, "Si": {"number": 2.78, "median_distance_angstrom": 1.738}}, "O": {"Al": {"number": 0.25, "median_distance_angstrom": 1.886}, "Si": {"number": 1.982, "median_distance_angstrom": 1.641}}, "Si": {"N": {"number": 3.534, "median_distance_angstrom": 1.738}, "O": {"number": 0.478, "median_distance_angstrom": 1.641}}}, "spectrum": {"note": "Near and below the gap it includes the defect states that so fast a quench leaves.", "photon_energy_ev": [3.5, 4.0, 4.5, 5.0, 5.5, 6.0, 6.5, 7.0, 7.5], "epsilon_2": [0.0, 0.012, 0.075, 0.167, 0.354, 0.681, 1.087, 1.634, 2.236]}, "notes_on_the_results": {"remarks": ["HSE06's highest filled and lowest empty levels at Γ, which may be a defect's, lie 4.29, 4.08, 3.86, 4.06 eV apart in the cells. It puts the six levels on each side of the gap 0.93 eV further apart, on average, than r²SCAN does.", "Tauc's line is fitted to the cells' mean r²SCAN spectrum of independent electrons, raised by that much, where α is 30,000 to 200,000 cm⁻¹. α first reaches 10,000 cm⁻¹ at 4.60 eV and 100,000 cm⁻¹ at 6.10 eV.", "The cells' own indices are 1.953, 1.976, 1.968, 1.967, and those cells' mean density is 2.968 g/cm³."]}, "run_times": ["melt and quench on the learned potential PET-MAD-S 1.6 (with VASP's single points, to correct its pressure), 6 runs (100 to 102 atoms): 3,548 to 8,626 s each on 4 vCPUs (AMD EPYC, Intel Xeon).", "r²SCAN+rVV10 relaxation in VASP, 6 runs (100 to 102 atoms): 256 to 496 s each on 16 vCPUs (AMD EPYC).", "r²SCAN response to a field in VASP, 4 runs (100 to 102 atoms): 509 to 1,233 s each on 16 vCPUs (AMD EPYC).", "r²SCAN+rVV10 force constants in VASP, 4 runs (100 to 102 atoms): 323 to 693 s each on 16 vCPUs (AMD EPYC, Intel Xeon).", "r²SCAN+rVV10 elastic constants in VASP, 6 runs (100 to 102 atoms): 568 to 1,482 s each on 16 vCPUs (AMD EPYC).", "HSE06 levels in VASP, 4 runs (100 to 102 atoms): 83 to 260 s each on 16 vCPUs (AMD EPYC, Intel Xeon).", "r²SCAN optical spectrum in VASP, 4 runs (100 to 102 atoms): 283 to 503 s each on 16 vCPUs (AMD EPYC, Intel Xeon)."]}